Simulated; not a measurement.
{"title": "HF breaking the Ge–Ge chain bond of (*Ge)(*GeH)₂GeH, on Ge(110), with one H on each top Ge atom", "sort": "cleavage of a chain bond", "process": "chemical etching, by neutral molecules or atoms in a vacuum, with no ions, light or solvent", "equation": "(*Ge)(*GeH)₂GeH + HF(g) → (*Ge)(*GeH)GeHF + *GeH₂", "notation": "A star marks an atom that is bound to the rest of the solid, a dot a dangling bond, and (g) one molecule or atom in the gas.", "surface": "Ge(110), with one H on each top Ge atom.", "molecules": ["HF, hydrogen fluoride"], "series": [{"series": "A molecule breaks one of a surface atom's bonds (the proton's relay: none; the surface: Ge(110), with one H on each top Ge atom; the site: 1; the bond: to *GeH (a chain bond); the atom's end groups: H; the atom's bonds to the solid: 3)", "what_changes": "the etchant", "here": "HF"}, {"series": "A molecule breaks one of a surface atom's bonds (the etchant: HF; the surface: Ge(110), with one H on each top Ge atom; the site: 1; the bond: to *GeH (a chain bond); the atom's end groups: H; the atom's bonds to the solid: 3)", "what_changes": "the proton's relay", "here": "none"}, {"series": "A molecule breaks one of a surface atom's bonds (the etchant: HF; the proton's relay: none; the surface: Ge(110), with one H on each top Ge atom; the site: 1; the atom's end groups: H; the atom's bonds to the solid: 3; the kind of bond: one to the solid)", "what_changes": "the bond", "here": "to *GeH (a chain bond)"}, {"series": "A molecule breaks one of a surface atom's bonds (the etchant: HF; the proton's relay: none; the surface: Ge(110), with one H on each top Ge atom; the site: 1; the bond: to *GeH (a chain bond); the atom's bonds to the solid: 3)", "what_changes": "the atom's end groups", "here": "H"}, {"series": "A molecule breaks one of a surface atom's bonds (the etchant: HF; the proton's relay: none; the atom's end groups: H; the atom's bonds to the solid: 3; the kind of bond: one to the solid)", "what_changes": "the surface and its site, and where an atom has unlike bonds the one that breaks", "here": "Ge(110), with one H on each top Ge atom; site 1; (*Ge)(*GeH)₂GeH; bond to *GeH (a chain bond)"}], "method": {"slab": "The slab was cut from the bulk crystal, with 5 atomic layers and an H-capped back. The lowest layer and its H are held. For this record DFT relaxed all but the 24 held atoms of the slab's 84 (Ge₆₀H₂₄), in a periodic cell of 12.00 by 11.31 Å at 90° (1.36 nm²) that is 25 Å high. The cell's sides and the held atoms' places were set beforehand, with our DFT code, another plane-wave PAW code.", "dft": "Plane-wave PAW DFT in VASP 6.6.1, with a cutoff of 500 eV, a 2×2 mesh of k-points shifted from Γ by 0.5 and 0.5 of a step, Gaussian smearing of 0.01 eV and a dipole correction. Each gas is one molecule in a box, at the same cutoff. The PAW datasets are VASP's F_GW_new, Ge_GW, Ge_d and H_GW, whose projectors are applied in real space on slabs. Of an element's two, the one with the d shell as valence is for its atoms in the bonds that the search named, those that leave, those bound to N, O or F before the step, and a gas's. Structures were converged on r²SCAN+rVV10's own forces, to 0.03 eV/Å unless a doubt says otherwise, by our optimiser, in which a learned potential only chooses the next point. Each energy is then a single point from a fresh start, with its total moment held at a whole number. Where a closed shell on a slab had orbitals that polarise easily, or a narrow gap, a start with opposed moments was tried too, and a triplet if that won, if the gap was narrow or, in r²SCAN+rVV10, if one atom had filled and empty levels close together. A molecule with a small gap was tried at other total moments. Other methods began from r²SCAN+rVV10's moments, and on a slab kept an open shell's total. The lowest state is given, and that search can miss a lower one. The values in HSE06-D3(BJ), rev-vdW-DF2 and RPBE are such single points on r²SCAN+rVV10's structures, and not those methods' own minima or saddles. RPBE has no dispersion term, so can put a state that dispersion binds, as it does a large adsorbed molecule, far too high. Short launches in RPBE start each run, seed its spins, and print the charges of r²SCAN+rVV10's orbitals, which they then hold still. Their energies and forces, of which VASP can warn, aren't used. HSE06's exact exchange is on VASP's coarser grid (PRECFOCK = Fast), which by an estimate puts about 1% of such cases off by 0.02 to 0.05 eV, or over 10% of a small value.", "search": "Paths were searched with the potential PET-MAD (PET-MAD-S 1.6, learned from r²SCAN without spin), with D3(BJ) added. From 2 choices of reacting atoms it relaxed 102 poses with the bonds half made, tried to climb from 8 of them to saddles, and drove the bonds from 10 other starts, and found 9 paths, repeats included. 3 of the lowest paths were then tried in DFT. The record gives one that runs downhill from the gas if there is one, and otherwise the lowest, preferring those without side reactions. Each saddle has a negative curvature in DFT, and was followed down on both sides. A lower path, or another reaction altogether, may exist. Any barrier between the gas and the path's start wasn't searched for in DFT. Beside those counts, a second search from 26 new starts, with another learned potential, offered DFT one further path. The path that is given came from it. The lowest product was also sought by a second search, from new starts.", "clusters": "A value “on a cluster” is the slab's in HSE06-D3(BJ), plus the named method's less HSE06-D3(BJ)'s on H15FGe6, which is cut from each structure around the reacting atoms, with H on its 10 cut bonds. A gas is its own cluster. Those runs are PySCF's, all-electron and scalar-relativistic (X2C), with density fitting and no counterpoise correction. The functionals are in x2c-TZVPPall with added diffuse functions, and the VV10 and rVV10 terms are evaluated on densities that were converged without them. Whatever the cluster leaves out, such as most of a molecule's binding by dispersion, stays the hybrid's. As a test of the cut, the change from r²SCAN+rVV10 to HSE06-D3(BJ) in the barrier differs by 0.01 eV between cluster and slab, or 0% of that value. In six steps of deposition, ωB97M-V's values on a cluster lay a mean 0.07 eV (6%) from its values on the whole slab in our DFT code, mostly binding more, and 0.19 eV (25%) for one adsorption.", "zero_point_terms": "They are harmonic, from the vibrations of 12 atoms at and around the reacting bonds, with all the others held. DFT's are from central differences of 0.03 Å, which soften the turning of an X–H, so that a free H₂'s or HF's reads up to about 200i cm⁻¹. "}, "known_errors": ["Where 17 saddles from the same search were set against experiments, mostly for small molecules on silicon and metals, r²SCAN+rVV10's energy from the gas was off by 0.38 eV on average (70% of their mean size), and too low in 16. Against seven measured activation energies of eliminations from silanes, halodisilanes and germanes in the gas, r²SCAN+rVV10 with zero-point terms was off by 0.18 eV on average (8%), and missed our mark on the changes between like reactions (0.28 eV off, or about 100% of their mean size). On those molecules ωB97M-V (7%) and CCSD(T) (5%) met our marks. The highest step of one atom's removal didn't predict the measured activation energies of eight whole etches of Si and SiO₂, and missed our mark. Three of those, all by halogens or their atoms, had a stage for which no path to a stable product was found, and the other five were off by 0.8 eV on average (about 80%). These checks, and any counts of repeated searches, are from calculations in our DFT code, another code. The quickest 26 of 28 steps that were searched afresh in both codes had the same sort of outcome, though in one a search found only a part of the path. Their r²SCAN+rVV10 barriers and other energies differed by a mean 0.018 eV (under 2%), and by at most 0.05 eV but for two reaction energies (0.13 and 0.28 eV), whose searches probably found different products. The other 2 weren't compared.", "In a random 44 steps with a whole barrier, a harder search from another seed moved that by a mean 0.04 eV (3%), and lowered no highest saddle by over 0.05 eV, but in two it found only a barrier 0.3 or 0.5 eV (5 or 48%) higher. Of eight with a partial or stray path, it lowered one by 1.05 eV (75% of those barriers' mean). Of 11 with no barrier, it gave a saddle in one. ", "Energies are electronic ones, extrapolated to no smearing, with no zero-point, thermal or entropy terms and no spin–orbit coupling. They hold for this slab and coverage, and the slab's size wasn't varied for this case."], "reacting_bonds": {"mechanism_searched": "The reacting Ge atom gains F, and the Ge atom from which it parts gains H.", "site_and_mechanism": "directly", "bonds_to_form": ["Ge49–F85", "Ge57–H86"], "bonds_to_break": ["F85–H86", "Ge49–Ge57"]}, "outcome": "One saddle was found on the path.", "values": [{"quantity": "barrier", "definition": "The energy of the saddle less that of the path's start.", "eV": {"r²SCAN+rVV10": 1.91, "HSE06-D3(BJ)": 2.08, "rev-vdW-DF2": 1.8, "RPBE": 2.04, "ωB97M-V on a cluster": 2.12}, "agreement": "The slab's 3 methods with dispersion span 0.28 eV, or 15% of r²SCAN+rVV10's value.", "zero_point_term_to_add_eV": {"r²SCAN+rVV10": -0.1}}, {"quantity": "saddle's energy from the gas", "definition": "The energy of the saddle less that of the reactants apart. It's negative where the saddle lies below the gas's level.", "eV": {"r²SCAN+rVV10": 1.75, "HSE06-D3(BJ)": 1.94, "rev-vdW-DF2": 1.65, "RPBE": 2.03, "ωB97M-V on a cluster": 1.99}, "agreement": "The slab's 3 methods with dispersion agree on the sign, and span 0.29 eV, or 17% of r²SCAN+rVV10's value. RPBE, without dispersion, has the same sign as r²SCAN+rVV10.", "zero_point_term_to_add_eV": {"r²SCAN+rVV10": -0.06}}, {"quantity": "reverse barrier", "definition": "The energy of the saddle less that of the path's end.", "eV": {"r²SCAN+rVV10": 1.2, "HSE06-D3(BJ)": 1.24, "rev-vdW-DF2": 1.05, "RPBE": 1.02, "ωB97M-V on a cluster": 1.46}, "agreement": "The slab's 3 methods with dispersion span 0.19 eV, or 16% of r²SCAN+rVV10's value.", "zero_point_term_to_add_eV": {"r²SCAN+rVV10": -0.08}}, {"quantity": "adsorption energy", "definition": "The energy of the path's start less that of the reactants apart. It's negative where the gas binds, before it reacts. Only places near the reacting sites were searched.", "eV": {"r²SCAN+rVV10": -0.17, "HSE06-D3(BJ)": -0.15, "rev-vdW-DF2": -0.15, "RPBE": -0.01, "ωB97M-V on a cluster": -0.13}, "agreement": "The slab's 3 methods with dispersion agree on the sign, and span 0.02 eV, or 12% of r²SCAN+rVV10's value.", "zero_point_term_to_add_eV": {"r²SCAN+rVV10": 0.04}}, {"quantity": "reaction energy", "definition": "The energy of the path's end less that of the reactants apart. It's negative where the step releases energy. The product is the minimum in which this path ends, and may not be the lowest.", "eV": {"r²SCAN+rVV10": 0.55, "HSE06-D3(BJ)": 0.7, "rev-vdW-DF2": 0.6, "RPBE": 1.01, "ωB97M-V on a cluster": 0.53}, "agreement": "The slab's 3 methods with dispersion agree on the sign, and span 0.15 eV, or 27% of r²SCAN+rVV10's value. RPBE, without dispersion, has the same sign as r²SCAN+rVV10.", "zero_point_term_to_add_eV": {"r²SCAN+rVV10": 0.02}}], "rate_constants": {"about": "log₁₀ of rates in s⁻¹ over one saddle at one site, by harmonic transition-state theory. Each takes its method's energies, and r²SCAN+rVV10's quantum vibrations of the atoms that the zero-point terms cover, with those under 50 cm⁻¹ raised to that. The spread is that of the methods with dispersion. It isn't the whole error, since tunnelling, other paths, anharmonic motion and the other atoms' entropy are left out. None is given where a barrier is too low for the theory, or from a molecule that the method binds by under 3kT. They haven't been checked against measurements, and aren't rates of growth or etching.", "tables": [{"of": "From the gas over the saddle. It's for a free site and an ideal gas at 1 Torr, and holds while adsorbed molecules mostly desorb again. None is given where they would mostly fill the site.", "rates": [{"celsius": 25, "log10_per_second": {"r²SCAN+rVV10": -25.0, "HSE06-D3(BJ)": -28.3, "rev-vdW-DF2": -23.5, "RPBE": -29.8, "ωB97M-V on a cluster": -29.2}, "spread_in_decades": 5.7}, {"celsius": 250, "log10_per_second": {"r²SCAN+rVV10": -12.9, "HSE06-D3(BJ)": -14.7, "rev-vdW-DF2": -11.9, "RPBE": -15.6, "ωB97M-V on a cluster": -15.2}, "spread_in_decades": 3.3}, {"celsius": 600, "log10_per_second": {"r²SCAN+rVV10": -6.3, "HSE06-D3(BJ)": -7.4, "rev-vdW-DF2": -5.7, "RPBE": -7.9, "ωB97M-V on a cluster": -7.7}, "spread_in_decades": 2.0}]}, {"of": "From the path's start over the saddle. The molecule can desorb instead, so this doesn't rank gases by how readily they react.", "rates": [{"celsius": 25, "log10_per_second": {"r²SCAN+rVV10": -18.6, "HSE06-D3(BJ)": -21.4, "rev-vdW-DF2": -16.6, "RPBE": null, "ωB97M-V on a cluster": -22.0}, "spread_in_decades": 5.4}]}, {"of": "Backwards from the path's end over the saddle.", "rates": [{"celsius": 25, "log10_per_second": {"r²SCAN+rVV10": -6.3, "HSE06-D3(BJ)": -6.9, "rev-vdW-DF2": -3.8, "RPBE": -3.2, "ωB97M-V on a cluster": -10.6}, "spread_in_decades": 6.8}, {"celsius": 250, "log10_per_second": {"r²SCAN+rVV10": 2.0, "HSE06-D3(BJ)": 1.7, "rev-vdW-DF2": 3.4, "RPBE": 3.8, "ωB97M-V on a cluster": -0.5}, "spread_in_decades": 3.9}, {"celsius": 600, "log10_per_second": {"r²SCAN+rVV10": 6.5, "HSE06-D3(BJ)": 6.2, "rev-vdW-DF2": 7.3, "RPBE": 7.5, "ωB97M-V on a cluster": 5.0}, "spread_in_decades": 2.3}]}]}, "notes": ["A separate search over sites and conformers found no product of this equation alone that lies more than 0.05 eV below this path's."], "states": {"about": "All of these are r²SCAN+rVV10's, unless a key names another method. An atom's number is its place in the cell, and a bonded neighbour is any atom within about 1.3 times the sum of the covalent radii, which at a saddle can be a mere contact. Energies count from the surface before the step, with any arriving gas far away. An imaginary wavenumber is from DFT's curvature along a direction that the optimiser's model gave, so its size is roughly a lower limit. Stiff vibrations are the harmonic ones above 1300 cm⁻¹, of the atoms around the reacting bonds alone. A slab's gap and edges are those of the whole thin slab at its k-points, surface states and underside included, so they aren't the material's own. Those points omit Γ, so they can overstate even the slab's gap, and serve only to compare states. Where a molecule has no bound empty level, its LUMO is a state of its box. The dipole is the whole cell's, and is positive where its positive end is on top. Bader's charges are left out where their basins were doubtful, and on a slab with covalent bonds between like atoms, where their signs can mislead. Hirshfeld's are on another scale, and are usually several times smaller. ", "in_order": [{"state": "the surface before the step", "is": "a minimum", "lengths_Å": {"Ge49–Ge57": 2.43}, "stiff_vibrations_per_cm": [2039, 2040, 2044, 2063], "bonded_neighbours_Å": {"Ge49": "H73 1.54, Ge55 2.43, Ge57 2.43, Ge45 2.44", "Ge57": "H81 1.54, Ge49 2.43, Ge51 2.43, Ge40 2.44"}, "hirshfeld_charges_e": {"Ge49": 0.06, "Ge57": 0.06}, "gap_eV": {"r²SCAN+rVV10": 2.13, "HSE06-D3(BJ)": 2.47}, "band_edges_from_the_vacuum_eV": {"r²SCAN+rVV10": {"highest_filled": -4.97, "lowest_empty": -2.84}, "HSE06-D3(BJ)": {"highest_filled": -5.13, "lowest_empty": -2.66}}, "dipole_e_Å": 0.0}, {"state": "the arriving gas", "is": "a molecule of HF", "lengths_Å": {"F85–H86": 0.92}, "stiff_vibrations_per_cm": [4055], "bonded_neighbours_Å": {"F85": "H86 0.92", "H86": "F85 0.92"}, "hirshfeld_charges_e": {"F85": -0.22, "H86": 0.22}, "homo_lumo_gap_eV": {"r²SCAN+rVV10": 9.72, "HSE06-D3(BJ)": 10.73}}, {"state": "the path's start", "is": "a minimum", "energy_eV": -0.17, "lengths_Å": {"Ge49–F85": 3.59, "Ge57–H86": 2.76, "F85–H86": 0.93, "Ge49–Ge57": 2.44}, "stiff_vibrations_per_cm": [1937, 2055, 2070, 2074, 3759], "bonded_neighbours_Å": {"Ge49": "H73 1.54, Ge55 2.43, Ge57 2.44, Ge45 2.44", "Ge57": "H81 1.56, Ge51 2.43, Ge49 2.44, Ge40 2.44", "F85": "H86 0.93", "H86": "F85 0.93"}, "hirshfeld_charges_e": {"Ge49": 0.06, "Ge57": 0.06, "F85": -0.21, "H86": 0.14}, "gap_eV": {"r²SCAN+rVV10": 2.13, "HSE06-D3(BJ)": 2.47}, "dipole_e_Å": -0.26}, {"state": "the saddle", "is": "a saddle", "energy_eV": 1.75, "lengths_Å": {"Ge49–F85": 2.07, "Ge57–H86": 1.85, "F85–H86": 1.09, "Ge49–Ge57": 3.2}, "angles_deg": {"H86–F85–Ge49": 83, "Ge57–Ge49–F85": 63, "F85–H86–Ge57": 167, "Ge49–Ge57–H86": 43}, "imaginary_wavenumber_per_cm": 409, "stiff_vibrations_per_cm": [1403, 1975, 2047, 2058, 2068], "bonded_neighbours_Å": {"Ge49": "H73 1.55, F85 2.07, Ge55 2.41, Ge45 2.46", "Ge57": "H81 1.56, H86 1.85, Ge51 2.43, Ge40 2.43", "F85": "H86 1.09, Ge49 2.07", "H86": "F85 1.09, Ge57 1.85"}, "hirshfeld_charges_e": {"Ge49": 0.18, "Ge57": 0.0, "F85": -0.14, "H86": 0.05}, "gap_eV": {"r²SCAN+rVV10": 1.72, "HSE06-D3(BJ)": 2.1}, "dipole_e_Å": -0.15}, {"state": "the path's end", "is": "a minimum", "energy_eV": 0.55, "lengths_Å": {"Ge49–F85": 1.78, "Ge57–H86": 1.53, "F85–H86": 2.34, "Ge49–Ge57": 3.7}, "stiff_vibrations_per_cm": [2057, 2080, 2082, 2091, 2123], "bonded_neighbours_Å": {"Ge49": "H73 1.54, F85 1.78, Ge45 2.43, Ge55 2.44", "Ge57": "H86 1.53, H81 1.54, Ge40 2.42, Ge51 2.43", "F85": "Ge49 1.78", "H86": "Ge57 1.53"}, "hirshfeld_charges_e": {"Ge49": 0.23, "Ge57": 0.11, "F85": -0.23, "H86": -0.06}, "gap_eV": {"r²SCAN+rVV10": 2.09, "HSE06-D3(BJ)": 2.44}, "dipole_e_Å": -0.13}]}, "structures": {"about": "Positions in Å of the reacting groups and the atoms that hold them, with the vacuum along +z. The minima and saddles are r²SCAN+rVV10's. The slab is periodic in its plane, so two bonded atoms may be printed a cell apart.", "the path's start": "Ge40 8.00 4.25 13.22; Ge45 6.00 0.01 13.25; Ge49 5.99 1.43 15.23; Ge51 10.02 1.42 15.21; Ge55 4.00 2.83 15.22; Ge57 8.01 2.79 15.17; H73 6.01 0.54 16.49; H81 8.07 3.73 16.42; F85 6.15 3.52 18.15; H86 6.84 3.62 17.53", "the saddle": "Ge40 8.00 4.21 13.26; Ge45 6.04 -0.04 13.22; Ge49 5.48 1.07 15.33; Ge51 9.97 1.48 15.19; Ge55 3.91 2.89 15.21; Ge57 8.06 2.97 15.35; H73 4.74 -0.04 16.11; H81 8.63 4.08 16.27; F85 6.58 1.14 17.09; H86 7.13 1.92 16.56", "the path's end": "Ge40 8.04 4.31 13.19; Ge45 5.98 -0.08 13.20; Ge49 5.48 0.88 15.37; Ge51 9.93 1.46 15.24; Ge55 4.01 2.82 15.26; Ge57 8.31 3.27 15.36; H73 4.60 -0.14 16.12; H81 9.03 4.33 16.21; F85 6.92 0.78 16.42; H86 6.95 3.08 16.02"}, "run_times": ["search for the step's paths with the learned potential PET-MAD and D3(BJ) (86 atoms): 1,372 s on 16 vCPUs (AMD EPYC).", "starts for a second search with the learned potential PET-MAD and D3(BJ) (86 atoms): 198 s on 8 vCPUs (AMD EPYC).", "searches for saddles and their ends with a learned potential, and not DFT (86 atoms): 27 s on one shared H100.", "single points on a second search's paths with the learned potential PET-MAD and D3(BJ) (86 atoms): 21 s on 4 vCPUs (AMD EPYC).", "search for the lowest product with the learned potential PET-MAD and D3(BJ) (86 atoms): 234 s on 16 vCPUs (AMD EPYC).", "first guesses at the step's saddles with the learned potential PET-MAD and D3(BJ) (86 atoms): 194 s on 16 vCPUs (AMD EPYC).", "relaxations with a learned potential, and not DFT (86 atoms): 35 s on one shared H100.", "checks of the proposed structures with the learned potential PET-MAD and D3(BJ) (86 atoms): 13 s on 8 vCPUs (AMD EPYC).", "single points of a molecule or a capped cluster in HSE06-D3(BJ), ωB97M-V, r²SCAN+rVV10, in a triple-zeta basis, in PySCF, 4 runs (20 to 22 atoms): 168 to 244 s each on 16 vCPUs (AMD EPYC).", "single points of a molecule or a capped cluster in HSE06-D3(BJ), ωB97M-V, r²SCAN+rVV10, in a triple-zeta basis, in PySCF (2 atoms): 10 s on 8 vCPUs (AMD EPYC)."]}